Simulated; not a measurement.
{"formula": "KLuGeSe3", "space_group": "P2_1/m", "property": "relaxed structure and formation energy", "method": {"name": "r²SCAN+rVV10", "program": "dft"}, "notes": ["A learned potential took the relaxation's first steps, and DFT finished it. No distortion of lower symmetry was looked for, except any that an order of spins or orbitals brings, so the crystal may be unstable against one.", "The hull is built from a list of measured and predicted phases of these elements, in the same method. Most of those were relaxed by a learned potential and then loosely by DFT, which in a few left the potential's cell as it was.", "A label such as Se1 counts that element's sites, in the structure's order.", "The formation energy is relative to bcc K, hcp Lu (ferromagnetic in r²SCAN+rVV10, unlike the real metal; the moments lower that metal by about 25 meV per Lu atom), diamond Ge and trigonal Se.", "Our list of phases has no other structure of this formula, so none was compared.", "The gap in r²SCAN+rVV10 is typically 20 to 30% too narrow, by our tests."], "values": {"formation_energy_eV_per_atom": -1.385, "energy_above_hull_meV_per_atom": 22, "cohesive_energy_eV_per_atom": 4.33, "band_gap_eV": 1.2, "gap_is_direct": false, "least_direct_gap_eV": 1.27, "density_g_per_cm3": 5.15, "volume_Å3_per_atom": 28.12, "magnetic_order": "none", "dimensions_of_bonding": 3, "is_polar": false, "nearest_neighbours_Å": {"Ge–Se": 2.45, "Lu–Se": 2.76, "K–Se": 3.26}, "neighbours": {"K": "7 Se at 3.26 to 3.60 Å and 1 Ge at 3.37 Å", "Lu": "6 Se (1 at 2.76, 2 at 2.77 and 3 at 2.83 Å) [LuSe₆ octahedron]", "Ge": "3 Se (1 at 2.45 and 2 at 2.62 Å) and 2 Ge at 2.88 Å [GeSe₃, with angles of 98 and 100°]", "Se1": "1 Ge at 2.45 Å, 2 Lu at 2.83 Å and 2 K at 3.38 Å", "Se2": "3 Lu (1 at 2.76 and 2 at 2.77 Å) and 2 K at 3.26 Å", "Se3": "2 Ge at 2.62 Å, 1 Lu at 2.83 Å and 3 K (1 at 3.47 and 2 at 3.60 Å)"}, "shortest_distances_of_other_pairs_Å": {"Lu–Ge": 3.66, "Lu–Lu": 3.92, "K–K": 3.95}, "lowest_mixture_of_other_formulas": [{"formula": "KLuSe2", "space_group": "R-3m", "share_of_atoms": 0.667, "formation_energy_eV_per_atom": -1.99, "structure_is_by_analogy": true}, {"formula": "GeSe", "space_group": "R-3m", "share_of_atoms": 0.333, "formation_energy_eV_per_atom": -0.242, "structure_is_from": "Alexandria"}], "energy_above_that_mixture_meV_per_atom": 22}, "structure": {"cell": {"a": 8.423, "b": 3.954, "c": 10.712, "beta": 108.95}, "sites": [["K", "2e", 0.2297, 0.25, 0.2766], ["Lu", "2e", 0.6341, 0.25, 0.1564], ["Ge", "2e", 0.1277, 0.25, 0.5558], ["Se", "2e", 0.1125, 0.25, 0.7801], ["Se", "2e", 0.6091, 0.25, 0.8931], ["Se", "2e", 0.6622, 0.25, 0.4271]], "relaxed_in": "r²SCAN+rVV10", "before_relaxation": {"source": "a calculated one from the Open Quantum Materials Database", "space_group": "P2_1/m", "cell": {"a": 8.564, "b": 4, "c": 10.93, "beta": 109.21}, "sites": [["K", "2e", 0.2278, 0.25, 0.2713], ["Lu", "2e", 0.6341, 0.25, 0.1554], ["Ge", "2e", 0.1295, 0.25, 0.5581], ["Se", "2e", 0.1146, 0.25, 0.7817], ["Se", "2e", 0.6068, 0.25, 0.894], ["Se", "2e", 0.6617, 0.25, 0.4227]]}}, "notes_on_the_results": {"notes": ["Through its 6 Se, Lu shares edges with 4 Lu and 2 Ge. Through its 3 Se, Ge shares edges with 2 Lu, and corners with 2 Ge (Ge–Se–Ge 98°). That count leaves out K.", "The GeSe in the mixture lies 29 meV per atom below a measured form, which is in space group Pnma (COD 1528768).", "No moments survive from a start with parallel spins.", "The band gap is indirect, from a point near k = (0.5, 0.1, −0.5) to Γ. The least direct gap lies at Γ. Here k is in the reciprocal axes of the conventional cell."], "on_the_method": {"known_error": "On compounds with a large volume per atom in our tests, it missed measured formation enthalpies by 0.06 eV per atom and volumes by 1.7% on average. Its competing phases and elements may have used any of our builds. Put on one zero, their energies agreed within 0.13 meV per atom in nine of ten, but about one magnetic run in fifty ended in another state."}}, "run_times": {"relaxation_and_ground_state": ["The learned potential PET-MAD, first guess at the structure, which DFT may not use (12 atoms): 12 s on 4 vCPUs (AMD EPYC).", "r²SCAN+rVV10 single point (12 atoms, 30 k-points, spin-polarised): 42 s on 4 vCPUs (Intel Xeon).", "r²SCAN+rVV10 single point (12 atoms, 120 k-points): 11 s on 16 vCPUs (Intel Xeon).", "r²SCAN+rVV10 relaxation (12 atoms, 30 k-points, 8 steps): 16 s on 16 vCPUs (Intel Xeon).", "r²SCAN+rVV10 single point with band energies, 3 runs (12 atoms, 30 k-points): from 7 s (bands at 34 k-points) to 12 s (bands at 69 k-points) on 16 vCPUs (Intel Xeon), summing to 29 s.", "Together these used 19 vCPU-minutes."]}}